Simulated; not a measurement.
{"fragment": "SiFI3", "formula": "SiFI3", "face": "Ti₅Si₃(0001)", "about": "Part of a network of reactions for the thermal atomic layer deposition of Ti5Si3 on itself. The slab was cut from the crystal at rev-vdW-DF2's lattice (a = 7.444, c = 5.105 Å), and is 7.7 Å thick, with its lowest 53% of atoms held and Si and Ti outermost. In rev-vdW-DF2 it had the lowest surface energy of 13 endings of 3 low-index faces that aren't polar, each in its smallest cell, at chemical potentials midway between those of the film's equilibria with its two neighbouring solids. It's a magnet in rev-vdW-DF2, with up to 0.3 μB on an atom, and the learned potentials that proposed its structures take no spin. In rev-vdW-DF2's tests of this slab with Cl, CO and an adatom, a finer k-mesh than the energies' moved an energy of adsorption by up to 0.005 eV (0.2%), and more held layers by 0.08 eV (3.8%), where the percentages are of those energies' mean size. The moments lie in the slab's held underside, and the calculated crystal has none. They vary by a few μB a cell with the method and the k-mesh, at little cost in energy. r²SCAN+rVV10 would make the clean slab a stronger magnet, and 10 meV an atom lower than without spin, but that state isn't used.", "method": "Plane-wave PAW DFT. rev-vdW-DF2 made the structures and vibrations, from starts that learned potentials proposed, and r²SCAN+rVV10, optB88-vdW and RPBE are single points on those structures. optB88-vdW is close kin to rev-vdW-DF2, so their agreement shows little, and RPBE has no dispersion, so it binds large fragments too weakly. A star marks what is adsorbed. Each fragment is alone in its cell on a clean face, where a film that grows is crowded and rough. Energies are electronic, with no zero-point energy unless they say so. The slab is Ti54Si36, with its lowest 48 atoms held, in a cell of 1.44 nm² by 27.5 Å, with a dipole correction. Its k-mesh is 2×2 shifted for structures and 3×3 shifted for energies, which are extrapolated from a Gaussian smearing of 0.2 eV. Each energy had a search for lower electronic states. rev-vdW-DF2's also tested for a magnet, and the other methods have spin only where it found one. Free molecules and solids were relaxed in rev-vdW-DF2 too, in cells and meshes of their own, and each method has one cutoff for them and the slab. Atoms count as bonded within 1.22 times the sum of their covalent radii plus 0.1 Å, and hollows of different stacking aren't told apart. Wavenumbers are with the slab held still, so by the reduced mass the stretch of a bond to one of its atoms is too low, by up to about half where that atom is much the lighter.", "search": "The learned potential PET-MAD relaxed 112 starts, which were made by bringing the free molecule down onto the face, so a form that lies behind a barrier isn't among them. Another learned potential relaxed 144 more starts. DFT relaxed 4 of the proposed structures.", "known_errors": ["Against 9 binding energies of H, O and small molecules on Ru, Rh and Ir, derived from measurements, the mean absolute error was 0.33 eV (29% of the mean size) in rev-vdW-DF2, 0.49 (43%) in r²SCAN+rVV10, 0.33 (29%) in optB88-vdW and 0.29 (25%) in RPBE. In rev-vdW-DF2, all of them were too strong. RPBE's error is mostly that of NH₃ and two alkanes, which it binds too weakly or not at all. In rev-vdW-DF2, 7 differences between them of over 0.2 eV (0.61 on average) were 25% off, and 100% had the right sign. So rev-vdW-DF2 missed our pass mark (0.2 eV and 25%, with differences under 50% off and 85% right in sign). Trends between faces are barely tested. No measured case had a halogen, a precursor or a large ligand, or was on Mo or a compound.", "A random 75 early fragments were searched again, about three times as hard and from another seed. In rev-vdW-DF2 that found a state over 0.1 eV lower (3% of a mean formation energy) in 6 of them, by at most 0.8 eV. The larger ones among them had had about 50 to 65 starts on PET-MAD, where later ones have 112."], "first_starts_that_became_something_else_on_PET-MAD": {"SiFI* + 2 I*": 54, "SiFI2* + I*": 50, "SiF* + 3 I*": 5, "F* + 3 I* + Si*": 2, "others": 1}, "adsorption_energy_eV": {"reaction": "SiFI3(g) → SiFI3*", "rev-vdW-DF2": -1.95, "r²SCAN+rVV10": -1.78, "optB88-vdW": -2.0, "RPBE": -0.51, "range": "1.49 eV, 96% of their mean size (0.22 eV without RPBE)", "signs": "agree"}, "formation_energy_eV": {"reaction": "HF(g) + SiH4(g) + 3 HI(g) → SiFI3* + 4 H2(g)", "rev-vdW-DF2": -5.12, "r²SCAN+rVV10": -5.1, "optB88-vdW": -5.28, "RPBE": -3.32, "range": "1.96 eV, 42% of their mean size (0.18 eV without RPBE)", "signs": "agree"}, "desorption": {"about": "Whole, by detailed balance with an ideal gas, assuming that every collision sticks with no barrier, on 15 sites a nm². It may react sooner. The adsorbate's atoms vibrate harmonically on a rigid slab, with imaginary modes and those under 50 cm⁻¹ raised to that, which understates the entropy of what is loosely bound.", "°C": [200, 300, 400], "rev-vdW-DF2_zero_point_change_on_adsorbing_eV": -0.02, "free_energy_of_adsorption_at_10_Pa_eV": {"rev-vdW-DF2": [-0.71, -0.46, -0.22], "r²SCAN+rVV10": [-0.54, -0.29, -0.05], "optB88-vdW": [-0.76, -0.52, -0.27], "RPBE": [0.73, 0.98, 1.22]}, "log10_rate_constant_per_s": {"rev-vdW-DF2": [-3.9, -0.5, 1.9], "r²SCAN+rVV10": [-2.1, 1.0, 3.1], "optB88-vdW": [-4.5, -1.0, 1.5], "RPBE": [11.4, 12.1, 12.6], "range": [15.9, 13.1, 11.1], "range_without_RPBE": [2.4, 2.0, 1.6]}}, "in_rev-vdW-DF2": {"bonded": "I to 1 Ti (×3)", "bonds_to_the_slab_Å": {"I3–Ti(s)": [2.81], "I4–Ti(s)": [2.81], "I5–Ti(s)": [2.81]}, "own_bonds_Å": {"F1–Si2": 1.62, "Si2–I3": 2.66, "Si2–I4": 2.66, "Si2–I5": 2.66}, "bader_charge_e": -0.55, "bader_charges_e": {"F1": -0.85, "Si2": 1.37, "I3": -0.36, "I4": -0.36, "I5": -0.36}, "work_function_eV": {"clean": 4.54, "with_it": 4.55}, "d_band_centre_of_the_bonded_atoms_when_clean_eV": 0.95, "moment_of_the_cell_μB": {"clean": 2.07, "with_it": 2.04}, "largest_move_of_a_slab_atom_Å": 0.12, "wavenumbers_cm-1": "30 31 31 51 51 62 62 71 85 85 95 112 303 304 795", "structure_Å": "F1 0.00 0.00 5.43; Si2 0.00 0.00 3.81; I3 2.08 1.21 2.68; I4 -2.09 1.21 2.68; I5 0.00 -2.40 2.67; Ti(s) 1.64 0.96 -0.08; Ti(s) -1.65 0.96 -0.08; Ti(s) 0.00 -1.89 -0.09"}, "doubts": ["Some of these results are doubtful; see the notes after them."], "notes_on_the_results": {"doubts": ["It has no spin in r²SCAN+rVV10, which would make the slab a stronger magnet. Its energy includes rev-vdW-DF2's change with spin less the clean slab's, of 0.00 eV.", "In DFT 3 of its 4 starts didn't stay whole, and the lowest of those became F* + 3 I* + Si*, so this minimum may be a high and short-lived one, whose energy is no guide to how strongly the face binds it."]}, "run_times": ["a search for a fragment's poses with the learned potential PET-MAD (95 atoms): 728 s on 16 vCPUs (AMD EPYC).", "relaxations with a learned potential, and not DFT (95 atoms): 10 s on one shared H100.", "rev-vdW-DF2 relaxation of a slab, 5 runs (90 to 95 atoms): 360 to 3,288 s each on 16 vCPUs (AMD EPYC, Intel Xeon).", "rev-vdW-DF2 single point on a slab, with a search for lower electronic states, 5 runs (90 to 95 atoms): 91 to 3,225 s each on 16 vCPUs (AMD EPYC, Intel Xeon).", "r²SCAN+rVV10 single point on a slab, with a search for lower electronic states, 2 runs (90 to 95 atoms): 168 to 307 s each on 16 vCPUs (AMD EPYC).", "optB88-vdW single point on a slab, with a search for lower electronic states, 2 runs (90 to 95 atoms): 2,312 to 3,857 s each on 16 vCPUs (Intel Xeon).", "RPBE single point on a slab, with a search for lower electronic states, 2 runs (90 to 95 atoms): 973 to 1,354 s each on 16 vCPUs (AMD EPYC).", "rev-vdW-DF2 force constants of an adsorbate by finite differences in the DFT code (95 atoms): 1,951 s on 16 vCPUs (AMD EPYC)."]}